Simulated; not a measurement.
{"formula": "LaSi2P6", "space_group": "Cmc2_1", "property": "point defect", "of": {"defect": "interstitial H"}, "method": {"name": "HSE06 supercell at one k-point, with the atoms held where r²SCAN left them after a search in PBEsol, and corrected for its size", "program": "VASP 6.6.1, with our DFT code for the band gap and the permittivities, and pydefect 0.10.1 for the correction", "known_error": "This sort of defect wasn't checked systematically, but donors' levels deeper than 0.1 eV were 0.3 eV from measured ones on average, and anion vacancies' 0.5 eV."}, "notes": ["Charges from +1 to −1 were calculated, in a supercell of 72 atoms whose images lie 10.2 Å apart. There, at one mean-value k-point, away from Γ, VASP relaxed twelve defect structures with PBEsol, and then, with r²SCAN, the best at each charge that the defect held. A relaxation stops, often at its first step in the second functional, once it is predicted to gain under 4 meV more in the first or 8 meV in the second, and that gain is counted. One that runs out of steps may have up to 50 meV left. The size correction (after Kumagai and Oba) uses a static permittivity of 13.4 to 15.2 by axis.", "Only its likeliest places were calculated, so a lower one may have been missed. Only the nearest neighbours are listed, so longer bonds may be left out."], "caution": "Some of these results are doubtful; see the notes after them.", "structure": {"cell": {"a": 10.183, "b": 28.373, "c": 10.474}, "sites": [["La", "4a", 0, 0.0413, 0], ["La", "4a", 0, 0.234, 0.4611], ["La", "4a", 0, 0.31, 0.9804], ["La", "4a", 0, 0.4187, 0.575], ["Si", "8b", 0.1608, 0.0807, 0.3981], ["Si", "8b", 0.1707, 0.4336, 0.2164], ["Si", "8b", 0.1712, 0.1785, 0.1899], ["Si", "8b", 0.1772, 0.1649, 0.8569], ["P", "4a", 0, 0.0429, 0.2981], ["P", "4a", 0, 0.0774, 0.7182], ["P", "4a", 0, 0.1554, 0.7239], ["P", "4a", 0, 0.2267, 0.1732], ["P", "4a", 0, 0.3173, 0.6979], ["P", "4a", 0, 0.3455, 0.3666], ["P", "4a", 0, 0.4257, 0.9362], ["P", "4a", 0, 0.4683, 0.113], ["P", "8b", 0.1537, 0.0478, 0.5964], ["P", "8b", 0.1553, 0.3547, 0.223], ["P", "8b", 0.1604, 0.458, 0.8238], ["P", "8b", 0.1653, 0.2669, 0.6898], ["P", "8b", 0.1995, 0.4707, 0.4014], ["P", "8b", 0.2035, 0.156, 0.3953], ["P", "8b", 0.2053, 0.1233, 0.0386], ["P", "8b", 0.2063, 0.2415, 0.8851]], "relaxed_in": "r²SCAN", "starting_structure": "a calculated one from the Materials Project"}, "values": {"host_band_gap_eV": 1.46, "stable_charges": [1, -1], "transition_levels": [{"charges": "+1/-1", "above_valence_band_eV": 1.02, "below_conduction_band_eV": 0.43}]}, "ground_state": {"method": "r²SCAN", "program": "our DFT code", "energy_above_hull_meV_per_atom": 0, "magnetic_order": "none"}, "notes_on_the_results": {"notes": ["VASP then ran HSE06 on two of the defect's structures and on the perfect cell, with the atoms held. Those are the states that were stable in r²SCAN or might become so, and the hybrid hasn't tested any other charge. The valence-band top is the perfect cell's highest level, moved by r²SCAN's step from its k-point to the true top, and the gap of 1.5 eV is HSE06's by our DFT code.", "As the Fermi level rises through the gap, the defect's charge goes from +1 to −1. (+1/−1) lies 1.02 eV above the valence-band top and 0.43 eV below the conduction-band bottom. It takes more than one electron at once (negative U), and there the charge 0 lies 0.37 eV higher by a hydrogen-like estimate.", "Counting from the valence-band top, the study from r²SCAN's energies, in the same gap, has (+1/−1) at 0.99 eV.", "At a charge of +1, it has 1 P at 1.43 Å. At a charge of −1, it has 1 P at 1.47 Å.", "Much of the conduction-band bottom lies on La, whose 4f levels r²SCAN misplaces, so the defect's levels are less sure than usual.", "The remaining notes are on the crystal's structure and ground state.", "At its size, the gap in r²SCAN is typically 20 to 40% too narrow, by our tests, and can be under half the real one."]}, "run_times": {"this_property": ["Our DFT code, r²SCAN single point (72 atoms, 15 k-points): 26 s on 16 vCPUs (AMD EPYC).", "Our DFT code, HSE06 single point with band energies (72 atoms, 6 k-points, bands at 3 k-points): 45 min on 32 vCPUs (AMD EPYC).", "Our DFT code, r²SCAN single point with band energies (72 atoms, 15 k-points, bands at 4 k-points): 34 s on 16 vCPUs (AMD EPYC).", "Our DFT code, r²SCAN DFPT Γ-point phonons, permittivity and Born charges with their ground state (72 atoms, 3×3×3 k-mesh, further k-points of its own for the field's response): 34 min on 16 vCPUs (AMD EPYC).", "pydefect, finite-size charge corrections, 14 runs: 2 to 3 s each on 4 vCPUs (AMD EPYC), summing to 36 s.", "Its runs, timed or not, include those on the perfect crystal, and the semilocal search for the defect's structures."]}}